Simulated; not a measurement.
{"formula": "Cs4La3PuTe8", "space_group": "R-3m", "property": "magnetic ordering temperature, exchange couplings and magnons", "method": {"name": "r²SCAN+rVV10 fit to collinear orders' energies, with a classical Monte Carlo", "program": "The DFT code and UppASD 6.0.2", "known_error": "Our tests had too few crystals with such spins to give its error."}, "notes": ["These values belong to the calculated collinear order, which may well not be the real one, and another order would have others.", "The couplings are from the energies of collinear orders, with the relaxed crystal held. 6 runs were made, in cells of up to 32 atoms. The k-meshes have 15 to 18 points.", "The Curie–Weiss temperature is much rougher than an ordering temperature, and can have the wrong sign where couplings compete.", "With the same couplings, quantum spins S would have mean-field and Curie–Weiss temperatures (S + 1)/S times as large as these classical ones.", "The remaining notes are on the crystal's structure and ground state.", "A partly filled 5f shell has several states in r²SCAN, and a calculation can end in one that is up to 0.1 eV per atom above the lowest, with another gap and another ranking of the magnetic orders.", "With moments on an open 5f shell, the gap in r²SCAN+rVV10 was typically one to two thirds of HSE06's in our tests, both without spin–orbit coupling, which may narrow them.", "r²SCAN+rVV10 can choose the wrong magnetic order, or give one to a crystal that really has none."], "caution": "Some of these results are doubtful; see the notes after them.", "values": {"curie_temperature_K": null}, "structure": {"cell": {"a": 9.409, "c": 26.529}, "sites": [["Cs", "3a", 0, 0, 0], ["Cs", "9e", 0.5, 0, 0], ["La", "9d", 0.5, 0, 0.5], ["Pu", "3b", 0, 0, 0.5], ["Te", "6c", 0, 0, 0.2332], ["Te", "18h", 0.1639, 0.8361, 0.5655]], "relaxed_in": "r²SCAN+rVV10", "starting_structure": "a calculated one from the Alexandria database"}, "ground_state": {"method": "r²SCAN+rVV10", "program": "dft", "energy_above_hull_meV_per_atom": 1, "magnetic_order": "ferromagnetic", "kind_of_order_is_decided_in_this_method": false}, "notes_on_the_results": {"notes": ["The fit is too poor for any of the figures below to be given as a value. Such a misfit comes from couplings of more than two spins, from orbitals that are filled differently in different orders, or from longer couplings than could be fitted.", "They are fitted to E = −Σ J e·e over pairs of unit vectors, so a positive J favours parallel spins. There are 2 couplings, out to 10.4 Å, which take in those of longer bonds. Of the couplings, 1 is too small to tell from none, and taken as none. The fit misses the energies by 0.10 meV per spin, where those energies span 0.45 meV per spin. The spins are Pu 5.0 μB, by the orders' net moments. Spin–orbit coupling is left out, and the functional describes the f moments of Pu badly, so what follows may be far from the truth.", "The chief couplings in meV, each with the first atom's number of such neighbours: Pu–Pu −0.08 (6 at 9.41 Å).", "All of one atom's couplings add up to: Pu −0.51 meV.", "Cooled in UppASD, the model ends in a spiral or canted state, 0.38 meV per spin below this order. In that state the Pu–Pu pairs at 9.41 Å that are parallel in this order have a mean cosine of −0.50.", "In a classical Monte Carlo (UppASD) the cooled state orders at 0.31 K, against 0.98 K in mean field. That state isn't the collinear order that was calculated. In one direction its order has next to no stiffness, since its layers or chains are hardly coupled or since couplings cancel, and a lone layer or chain of such spins never quite orders. So the Monte Carlo's figure is only an estimate: the temperature at which the order spreads across the finite sample that was simulated, or across one of its layers. Whether and where the real crystal orders would depend on its anisotropy and on quantum fluctuations, which are left out. The Curie–Weiss temperature is −2.0 K for these classical spins.", "The remaining notes are on the crystal's structure and ground state.", "The ground state's moments on plutonium are the spins alone, without the orbital moments that spin–orbit coupling brings. The real moments on plutonium, and their order, may be quite different, or they may vanish.", "The magnetic order is undecided, since the lowest states are too close to rank with confidence."]}, "run_times": {"this_property": ["r²SCAN+rVV10 single point, 6 runs (32 atoms, spin-polarised): from 2.5 min (16 k-points) to 5.5 min (15 k-points) on 16 vCPUs (Intel Xeon), summing to 24 min.", "UppASD, classical Heisenberg Monte Carlo temperature scan with the model's ground state (1 spin and 3 couplings per cell, supercells of some thousands of spins): 32 s on 16 vCPUs (AMD EPYC).", "Together these used 6.4 vCPU-hours."]}}